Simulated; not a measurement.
{"formula": "KSrFeAmO6", "space_group": "F-43m", "property": "orbital make-up of the electronic states", "method": {"name": "r²SCAN+U (U = 2.5 eV on Fe), with Löwdin's projections of the states", "program": "our DFT code", "known_error": "In our tests on eleven compounds of Cr to Ni, VASP's U, which acts on other orbitals than our DFT code's, gave the d states 1 to 9 points more of the valence edge, in one made the lowest empty state another band's, and moved the d states' centre up by up to 0.4 eV and the anion's p down by up to 0.6 in the five where those were compared, while another choice of orbitals often changes a share by 10 to 60% of itself."}, "notes": ["Our DFT code projects the states on free atoms' orbitals, made orthogonal by Löwdin's method, and our own script averages over energy, so counts and shares are approximate.", "A shell's centre is the mean energy of the middle 80% of its filled states, over all its element's atoms, and its marks are the means around their 10% and 90% points. Its count includes its share of the bonds, so a formally empty shell has one too.", "What a shell has below the lowest energy that is counted, as in the 2s bands of N, O and F, is left out, so its count can be short.", "Energies are from the valence-band top, and states are counted down to −12 eV, or −17 for K 3p. A shell may have gaps between its marks, so its centre is a mean and needn't be a level. Weight in a distant band can pull a mark far out, and the centre too.", "The U lowers the filled states of the shell that it acts on and raises the empty ones, so these figures depend on its size.", "In reality the 5f states of Am are much changed by spin–orbit coupling and by correlation, which are left out, so their figures are only a rough guide.", "The shares of the highest filled and the lowest empty state are means over any states that are degenerate with them. Those within 0.3 eV can differ, since a flatter band nearby can outweigh that state.", "The rest of the states lies in shells that aren't named, such as most elements' outer s, or in no orbital, as between the atoms. Most metals' empty p shells aren't projected on, so their neighbours' counts and shares take in part of that weight.", "The empty d shell of Sr is projected on for the shares, and not for the counts.", "The d shells of Sr and Am are wide enough to take in part of the neighbours' states, so their weight in the filled states can be too high.", "The remaining notes are on the crystal's structure and ground state.", "Nearly all the compounds of Am from which the hull is built are copies of like elements' compounds, so a missing competing phase is likelier than usual.", "A partly filled 5f shell has several states in r²SCAN, and a calculation can end in one that is up to 0.1 eV per atom above the lowest, with another gap and another ranking of the magnetic orders. In our tests against measurement, r²SCAN bound trivalent americium too weakly, by about 0.8 eV for each Am atom, and tetravalent by 0.4. So it can make americium divalent where it really isn't.", "The ground state's moments on americium are the spins alone, without the orbital moments that spin–orbit coupling brings. In trivalent americium, the usual kind, the orbital moment cancels the spin, so americium may really have no moment.", "r²SCAN puts the filled 5f levels of americium too high and the empty ones too low, so the real gap may be much wider than r²SCAN's, as it was by 1.5 to 2 eV in our tests of three dioxides.", "r²SCAN+U can choose the wrong magnetic order, or give one to a crystal that really has none."], "caution": "The crystal's structure or ground state is in some doubt; see the notes after the results.", "values": {"filled_shells": {"K 3p": {"electrons_per_atom": 5.9, "centre_eV": -11.64, "lower_mark_eV": -11.7, "upper_mark_eV": -11.6}, "Fe 3d": {"electrons_per_atom": 5.6, "centre_eV": -5.89, "lower_mark_eV": -6.8, "upper_mark_eV": -2.1}, "Am 6d": {"electrons_per_atom": 1.6, "centre_eV": -3.44, "lower_mark_eV": -5.3, "upper_mark_eV": -2.3}, "Am 5f": {"electrons_per_atom": 5.8, "centre_eV": -1.82, "lower_mark_eV": -3.4, "upper_mark_eV": -0.2}, "O 2p": {"electrons_per_atom": 4.9, "centre_eV": -2.49, "lower_mark_eV": -4.6, "upper_mark_eV": -0.8}}, "shares_within_0.3_eV_of_the_valence_band_top_percent": {"Am 5f": 49, "O 2p": 46, "Sr 4d": 2, "Fe 3d": 1, "the rest": 2}, "shares_within_0.3_eV_of_the_conduction_band_bottom_percent": {"Am 5f": 64, "O 2p": 32, "Sr 4d": 1, "the rest": 2}, "shares_of_the_highest_filled_state_percent": {"O 2p": 51, "Am 5f": 46, "Sr 4d": 1, "the rest": 2}, "shares_of_the_lowest_empty_state_percent": {"Am 5f": 70, "O 2p": 27, "Sr 4d": 1, "the rest": 3}, "other_spins_edge_below_the_valence_band_top_eV": 0.49, "other_spins_edge_above_the_conduction_band_bottom_eV": 1.56, "top_and_bottom_have_opposite_spins": false}, "structure": {"cell": {"a": 8.112}, "sites": [["K", "4a", 0, 0, 0], ["Sr", "4b", 0.5, 0.5, 0.5], ["Fe", "4c", 0.25, 0.25, 0.25], ["Am", "4d", 0.75, 0.75, 0.75], ["O", "24g", 0.0051, 0.25, 0.25]], "relaxed_in": "r²SCAN+U (U = 2.5 eV on Fe)", "starting_structure": "a guess, made by putting other elements into another crystal's structure, with its cell estimated from like compounds, by learned potentials and a fit to DFT's volumes"}, "ground_state": {"method": "r²SCAN+U", "program": "our DFT code", "energy_above_hull_meV_per_atom": 45, "magnetic_order": "ferromagnetic"}, "notes_on_the_results": {"notes": ["The highest energy at which K 3p holds most of the states is −11.52 eV, and the next band begins 4.45 eV above that.", "The remaining notes are on the crystal's structure and ground state.", "A distortion to a lower symmetry strains the crystal by up to 0.4% and shifts atoms by up to 0.06 Å, which is averaged out in the structure that is given.", "The electrons with a U may settle in several states, and this is the lowest that a search found in this cell."]}, "run_times": {"this_property": ["Our DFT code, r²SCAN+U single point with density of states, 2 runs (10 atoms, 7×7×7 k-mesh, 14×14×14 k-mesh for the density of states, spin-polarised): 97 s to 3.3 min each on 16 vCPUs (Intel Xeon).", "Of these, the runs added for the analysis of the shells (methods run: r²SCAN+U) used 52 vCPU-minutes.", "Of these, the runs added for the analysis of the band edges (methods run: r²SCAN+U) used 26 vCPU-minutes.", "A calculation may also rest on runs that weren't added for it."]}}